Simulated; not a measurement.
{"formula": "AcMoO4", "space_group": "I4_1/a", "property": "electric field gradients and quadrupole couplings", "method": {"name": "r²SCAN+U (U = 2.7 eV on Mo)", "program": "dft", "known_error": "In our tests on 74 crystals, none a known magnet or with a U, 83 quadrupole couplings lay typically 10% from the measured ones, but small ones can be far off, and in four salts with nearly degenerate d orbitals Fe's Mössbauer splittings were mostly 1.6 to 3 times too large."}, "notes": ["The gradients are for atoms at rest. Vzz is the tensor's principal value of largest size. A coupling is the size of eQVzz/h, for the isotope's tabulated quadrupole moment Q (Stone, IAEA, INDC(NDS)-0833, 2021).", "We haven't compared a gradient at Ac with measurement, so the known error doesn't cover it.", "The gradients are those of the magnetic state, whose order, uneven filling of the orbitals or slight distortion can give a site a gradient or an asymmetry that the structure's symmetry forbids. Where it makes a site's atoms differ, the largest is given. An NQR line leaves out the hyperfine field of that order, which would split it.", "The values leave out spin–orbit coupling.", "The remaining notes are on the crystal's structure and ground state.", "The gap in r²SCAN+U may be too narrow, but a U on Mo or W can also open a gap in a crystal that is really a metal.", "r²SCAN+U can choose the wrong magnetic order, or give one to a crystal that really has none.", "A U can give moments to a compound with one d electron that really has none, as it does the metal SrVO₃, and VO₂, whose ions really pair."], "caution": "Some of these results are doubtful; see the notes after them.", "structure": {"origin_choice": 2, "cell": {"a": 5.531, "c": 12.051}, "sites": [["Ac", "4a", 0, 0.25, 0.125], ["Mo", "4b", 0, 0.25, 0.625], ["O", "16f", 0.1435, 0.002, 0.2994]], "relaxed_in": "r²SCAN+U (U = 2.7 eV on Mo)", "starting_structure": "a calculated one from the Alexandria database"}, "values": {"sites": {"Ac": {"Vzz_1e21_V_per_m2": -6.86, "asymmetry": 0.01}, "Mo": {"Vzz_1e21_V_per_m2": -3.46, "asymmetry": 0.02, "isotope": "95Mo", "quadrupole_coupling_size_MHz": 1.84, "highest_NQR_line_MHz": 0.552}, "O": {"Vzz_1e21_V_per_m2": -3.92, "asymmetry": 1.0, "isotope": "17O", "quadrupole_coupling_size_MHz": 2.43, "highest_NQR_line_MHz": 0.642}}}, "ground_state": {"method": "r²SCAN+U", "program": "dft", "energy_above_hull_meV_per_atom": 15, "magnetic_order": "antiferromagnetic", "kind_of_order_is_decided_in_this_method": false}, "notes_on_the_results": {"notes": ["By Löwdin's projections, O's p orbital along the axis of Vzz holds 1.70 electrons, and the two across it 1.58 each on average. These counts move charge from anions to cations, so they compare only between sites with like neighbours, and to about 0.03 electron. In our tests an imbalance of under 0.2 electron followed the gradient poorly.", "Where the asymmetry is near 1, Vzz's sign and axis say little.", "The remaining notes are on the crystal's structure and ground state.", "The magnetic order is undecided, since the lowest states are too close to rank with confidence.", "The gap depends on the order: in r²SCAN+U and on the same k-points, another state, with a net moment of 1.0 μB per formula unit, has a gap that is 0.12 eV narrower.", "The electrons with a U may settle in several states, and this is the lowest that a search found in this cell."]}, "run_times": {"this_property": ["r²SCAN+U single point with electric field gradients (24 atoms, 128 k-points, spin-polarised): 85 s on 16 vCPUs (Intel Xeon).", "r²SCAN+U single point (24 atoms, 128 k-points, spin-polarised): 2.3 min on 16 vCPUs (Intel Xeon).", "Together these used 59 vCPU-minutes."]}}